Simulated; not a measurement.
{"formula": "Ba2Ir2Ge2B", "space_group": "C2/m", "property": "relaxed structure and formation energy", "method": {"name": "r²SCAN", "program": "dft", "known_error": "On alloys and other crystals with few anions or none in our tests, it missed measured formation enthalpies by 0.05 eV per atom and volumes by 1.5% on average. Its competing phases and elements may have used any of our builds. Put on one zero, their energies agreed within 0.13 meV per atom in nine of ten, but about one magnetic run in fifty ended in another state."}, "notes": ["A learned potential took the relaxation's first steps, and DFT finished it. No distortion of lower symmetry was looked for, except any that an order of spins or orbitals brings, so the crystal may be unstable against one.", "The values with spin–orbit coupling rest on a further run, with no atom moved. All the others leave it out.", "The hull is built from a list of measured and predicted phases of these elements, in the same method. Most of those were relaxed by a learned potential and then loosely by DFT, which in a few left the potential's cell as it was.", "In our tests the cohesive energies of 22 transition metals missed by 0.4 eV per atom on average, and a compound carries its elements' errors in proportion.", "The states at the Fermi level are averaged over about 0.1 eV.", "Our list of phases has no other structure of this formula, so none was compared."], "values": {"formation_energy_eV_per_atom": -0.719, "energy_above_hull_meV_per_atom": 0, "cohesive_energy_eV_per_atom": 5.33, "band_gap_eV": 0.0, "states_at_fermi_level_per_eV_per_atom": 0.33, "unenhanced_sommerfeld_coefficient_mJ_per_K2_per_mol_of_atoms": 0.77, "density_g_per_cm3": 8.24, "volume_Å3_per_atom": 23.48, "magnetic_order": "none", "formation_energy_with_spin_orbit_eV_per_atom": -0.709, "band_gap_with_spin_orbit_eV": 0.0, "states_at_fermi_level_with_spin_orbit_per_eV_per_atom": 0.32, "dimensions_of_bonding": 3, "is_polar": false, "nearest_neighbours_Å": {"Ir–B": 1.94, "Ir–Ge": 2.46, "Ba–B": 3.07}, "neighbours": {"Ba": "2 B at 3.07 Å, 6 Ge at 3.27 to 3.91 Å, 6 Ir at 3.48 to 3.93 Å and 1 Ba at 3.83 Å", "Ir": "1 B at 1.94 Å, 3 Ge (1 at 2.46 and 2 at 2.47 Å), 3 Ir (2 at 3.16 and 1 at 3.88 Å) and 6 Ba at 3.48 to 3.93 Å", "Ge": "3 Ir (1 at 2.46 and 2 at 2.47 Å), 5 Ba (1 at 3.27, 2 at 3.52 and 2 at 3.62 Å) and 2 B at 3.60 Å [1 more B at 3.77 Å]", "B": "2 Ir at 1.94 Å (180° apart) and 4 Ba at 3.07 Å [BIr₂Ba₄ octahedron, uneven bonds, angles 85 to 95°]"}, "shortest_distances_of_other_pairs_Å": {"Ge–Ge": 3.79}, "lowest_mixture_of_other_formulas": [{"formula": "BaIr2B2", "space_group": "I4/mmm", "share_of_atoms": 0.357, "formation_energy_eV_per_atom": -0.604, "structure_is_from": "the Materials Project"}, {"formula": "BaIr2Ge2", "space_group": "P2_1/c", "share_of_atoms": 0.357, "formation_energy_eV_per_atom": -0.701, "structure_is_by_analogy": true}, {"formula": "BaGe", "space_group": "Cmcm", "share_of_atoms": 0.286, "formation_energy_eV_per_atom": -0.719, "structure_is_from": "the Materials Project"}], "energy_above_that_mixture_meV_per_atom": -48}, "structure": {"cell": {"a": 11.874, "b": 4.328, "c": 7.862, "beta": 125.55}, "sites": [["Ba", "4i", 0.4404, 0, 0.6799], ["Ir", "4i", 0.1851, 0, 0.0661], ["Ge", "4i", 0.2037, 0, 0.77], ["B", "2a", 0, 0, 0]], "relaxed_in": "r²SCAN", "before_relaxation": {"source": "a calculated one from the Alexandria database", "space_group": "C2/m", "cell": {"a": 11.978, "b": 4.362, "c": 7.908, "beta": 125.81}, "sites": [["Ba", "4i", 0.4402, 0, 0.682], ["Ir", "4i", 0.1857, 0, 0.0677], ["Ge", "4i", 0.2007, 0, 0.7668], ["B", "2a", 0, 0, 0]]}}, "notes_on_the_results": {"notes": ["The formation energy is relative to bcc Ba, fcc Ir, diamond Ge and α-rhombohedral B.", "The relaxed crystal is itself among the listed phases, one from Alexandria.", "No moments survive from a start with parallel spins."]}, "run_times": {"relaxation_and_ground_state": ["The learned potential PET-MAD, first guess at the structure, which DFT may not use (7 atoms): 16 s on 4 vCPUs (AMD EPYC).", "r²SCAN single point, 3 runs (7 atoms): from 11 s (225 k-points, light settings) to 20 s (225 k-points, spin-polarised, light settings) on 4 vCPUs (AMD EPYC), summing to 46 s.", "r²SCAN single point (7 atoms, 540 k-points): 10 s on 16 vCPUs (AMD EPYC).", "r²SCAN relaxation (7 atoms, 240 k-points, 5 steps): 15 s on 16 vCPUs (AMD EPYC).", "r²SCAN single point with band energies (7 atoms, 288 k-points, bands at 341 k-points): 12 s on 16 vCPUs (AMD EPYC).", "r²SCAN single point with density of states (7 atoms, 135 k-points, 1,080-point k-mesh for the density of states): 12 s on 16 vCPUs (AMD EPYC).", "r²SCAN+SOC single point with density of states (7 atoms, 135 k-points, 1,080-point k-mesh for the density of states): 31 s on 16 vCPUs (AMD EPYC).", "Together these used 25 vCPU-minutes."]}}